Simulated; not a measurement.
{"formula": "La7Zr", "space_group": "Fm-3m", "property": "relaxed structure and formation energy", "method": {"name": "r²SCAN", "program": "dft", "known_error": "On alloys and other crystals with few anions or none in our tests, it missed measured formation enthalpies by 0.05 eV per atom and volumes by 1.5% on average. Its competing phases and elements may have used any of our builds. Put on one zero, their energies agreed within 0.13 meV per atom in nine of ten, but about one magnetic run in fifty ended in another state."}, "notes": ["A learned potential took the relaxation's first steps, and DFT finished it. No distortion of lower symmetry was looked for, except any that an order of spins or orbitals brings, so the crystal may be unstable against one.", "The hull is built from a list of measured and predicted phases of these elements, in the same method. Most of those were relaxed by a learned potential and then loosely by DFT, which in a few left the potential's cell as it was.", "In our tests the cohesive energies of 22 transition metals missed by 0.4 eV per atom on average, and a compound carries its elements' errors in proportion.", "The states at the Fermi level are averaged over about 0.1 eV.", "A label such as La1 counts that element's sites, in the structure's order.", "Our list of phases has no other structure of this formula, so none was compared."], "caution": "Some of these results are doubtful; see the notes after them.", "structure": {"cell": {"a": 10.35}, "sites": [["La", "4a", 0, 0, 0], ["La", "24d", 0, 0.25, 0.25], ["Zr", "4b", 0.5, 0.5, 0.5]], "relaxed_in": "r²SCAN", "before_relaxation": {"source": "a calculated one from the Alexandria database", "space_group": "Fm-3m", "cell": {"a": 10.315}, "sites": [["La", "4a", 0, 0, 0], ["La", "24d", 0, 0.25, 0.25], ["Zr", "4b", 0.5, 0.5, 0.5]]}}, "values": {"formation_energy_eV_per_atom": 0.101, "energy_above_hull_meV_per_atom": 101, "cohesive_energy_eV_per_atom": 4.05, "band_gap_eV": 0.0, "states_at_fermi_level_per_eV_per_atom": 1.6, "unenhanced_sommerfeld_coefficient_mJ_per_K2_per_mol_of_atoms": 3.77, "density_g_per_cm3": 6.37, "volume_Å3_per_atom": 34.64, "magnetic_order": "antiferromagnetic", "kind_of_order_is_decided_in_this_method": true, "net_moment_μB_per_formula_unit": 0.0, "dimensions_of_bonding": 3, "is_polar": false, "nearest_neighbours_Å": {"La–La": 3.66, "La–Zr": 3.66}, "neighbours": {"La1": "12 La at 3.66 Å [cuboctahedron]", "La2": "10 La at 3.66 Å and 2 Zr at 3.66 Å [cuboctahedron]", "Zr": "12 La at 3.66 Å [cuboctahedron]"}, "lowest_mixture_of_other_formulas": [{"formula": "La", "share_of_atoms": 0.875}, {"formula": "Zr", "share_of_atoms": 0.125}], "energy_above_that_mixture_meV_per_atom": 101}, "notes_on_the_results": {"notes": ["The formation energy is relative to double hcp La and ω-Zr (lower in r²SCAN than its usual form).", "Only some starts reach its moments, and DFT often gives such a metal moments that the real one lacks, so this one's may not be real."]}, "run_times": {"relaxation_and_ground_state": ["The learned potential PET-MAD, first guess at the structure, which DFT may not use (8 atoms): 10 s on 4 vCPUs (AMD EPYC).", "r²SCAN single point, 16 runs: from 8 s to 53 s (both of those: 8 atoms, 5×5×5 k-mesh, spin-polarised, light settings) on 4 vCPUs, summing to 7.5 min.", "r²SCAN single point, 2 runs (16 atoms, spin-polarised): 23 s (64 k-points, light settings) and 2.1 min (256 k-points) on 16 vCPUs (Intel Xeon).", "r²SCAN relaxation, 2 runs (8 atoms, 5×5×5 k-mesh, spin-polarised, 4 steps): 32 s each on 4 vCPUs (Intel Xeon).", "r²SCAN relaxation, 2 runs (8 atoms, 5×5×5 k-mesh, spin-polarised, 2 steps): 10 to 14 s each on 16 vCPUs (Intel Xeon).", "r²SCAN single point with band energies (16 atoms, 256 k-points, bands at 68 k-points, spin-polarised): 2.3 min on 16 vCPUs (Intel Xeon).", "Together these used 2.0 vCPU-hours."]}}